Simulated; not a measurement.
{"formula": "Tl3PaF8", "space_group": "Pm-3m", "property": "electric field gradients and quadrupole couplings", "method": {"name": "r²SCAN", "program": "dft", "known_error": "In our tests on 74 crystals, 83 quadrupole couplings of various elements lay typically 10% from the measured ones, and within 25% four times in five, though small ones can be far off."}, "notes": ["The gradients are for atoms at rest. Vzz is the tensor's principal value of largest size.", "Spin–orbit coupling is left out, which can move the gradients at and beside Tl and Pa. In our tests it moved some heavy elements' by next to nothing, and Bi's in Bi₂Se₃ by over half.", "We haven't compared a gradient at Tl with measurement, so the known error doesn't cover it.", "The remaining notes are on the crystal's structure and ground state.", "Few compounds of Pa have been made, so a missing competing phase is likelier than usual.", "Where empty 5f levels set the gap, that in r²SCAN can be far narrower than a hybrid functional's, and we haven't tested it against measurement.", "With spin–orbit coupling a gap in r²SCAN is usually too narrow, so it needn't be nearer the real one than the gap without."], "structure": {"cell": {"a": 6.142}, "sites": [["Tl", "3c", 0, 0.5, 0.5], ["Pa", "1a", 0, 0, 0], ["F", "8g", 0.2085, 0.2085, 0.2085]], "relaxed_in": "r²SCAN", "starting_structure": "a calculated one from the Alexandria database"}, "values": {"sites": {"Tl": {"Vzz_1e21_V_per_m2": 7.33, "asymmetry": 0.0}, "Pa": {"Vzz_1e21_V_per_m2": 0.0}, "F": {"Vzz_1e21_V_per_m2": 4.81, "asymmetry": 0.0, "Vzz_axis": "along ⟨111⟩ (towards a neighbouring Pa)"}}}, "ground_state": {"method": "r²SCAN", "program": "dft", "energy_above_hull_meV_per_atom": 7, "magnetic_order": "none"}, "notes_on_the_results": {"notes": ["Among the atoms of F, Vzz lies along 4 different directions.", "By Löwdin's projections, F's p orbital along the axis of Vzz holds 1.79 electrons, and the two across it 1.87 each on average. These counts move charge from anions to cations, so they compare only between sites with like neighbours, and to about 0.03 electron. In our tests an imbalance of under 0.2 electron followed the gradient poorly."]}, "run_times": {"this_property": ["r²SCAN single point with electric field gradients (12 atoms, 256 k-points): 21 s on 4 vCPUs (Intel Xeon).", "r²SCAN single point (12 atoms, 256 k-points): 8 s on 4 vCPUs (AMD EPYC).", "Together these used 1.9 vCPU-minutes."]}}